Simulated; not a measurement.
{"subject": "BAs with Te on 1.56% of the As sites (5.7×10²⁰ cm⁻³)", "series": ["Dopants on 1.56% of the As sites of BAs (5.7×10²⁰ cm⁻³)", "Te on As in BAs"], "host": {"name": "BAs", "space_group": "F-43m", "conventional_vectors_ang": {"a": [4.784, 0.0, 0.0], "b": [0.0, 4.784, 0.0], "c": [0.0, 0.0, 4.784]}, "about": "Its lattice was relaxed beforehand in our DFT code, with r²SCAN.", "conduction_edge_at": "0.80 of the way from Γ to X", "valence_edge_at": "Γ"}, "cell": {"about": "One neutral dopant in a periodic cell with the undoped lattice, so the dopants form an ordered array, all of them substitutional, with no pairs, clusters or compensating defects. It doesn't show whether so much can be dissolved, or how much of it would be active in a real sample. In particular, one neutral dopant can't form a negative DX centre by taking another's electron.", "formula": "B64As63Te", "nearest_dopants_apart_ang": 13.5, "vectors_ang": [[0.0, 9.569, 9.569], [9.569, 0.0, 9.569], [9.569, 9.569, 0.0]]}, "structure": {"method": "r²SCAN in VASP 6.6.1 (our patched build), on a k-mesh of 3×3×3, through Γ, with our own optimiser. PBEsol first relaxed 6 starts with no symmetry in a cell of 64 atoms: the dopant on its site, with its neighbours moved out or in, with a bond broken in either of two ways, and shaken. r²SCAN then relaxed the lowest few there, each with the symmetry that it nearly had, and the best once more with no symmetry and a bond stretched. The lowest, and up to three others that might be lower at this concentration, were then relaxed in this cell. A form with less symmetry is taken only if it's lower by about 0.03 eV. In r²SCAN, a dopant whose valence differs from the replaced atom's began with a moment, and unless one is given lost it, or was lower without it. A hybrid's own relaxation, which wasn't run, might trap a carrier that this leaves free.", "site": "As site, beside 4 B", "point_group": "-43m", "keeps_the_site's_symmetry": true, "dopant's_move_ang": 0.0, "bonds_ang": ["B 2.220", "B 2.220", "B 2.220", "B 2.220"], "the_replaced_atom's_bonds_ang": ["B 2.072", "B 2.072", "B 2.072", "B 2.072"], "atoms_near_the_dopant_ang": ["Te 0.000 0.000 0.000", "B 1.281 1.281 -1.282", "B -1.281 -1.281 -1.282", "B 1.282 -1.281 1.282", "B -1.281 1.282 1.282", "As 2.418 2.418 0.004", "As -2.418 -2.418 0.004", "As 2.418 0.004 2.418", "As -0.004 -2.418 2.418", "As -2.418 0.004 -2.418", "As -0.004 2.418 -2.418", "As 0.004 2.418 2.418", "As -2.418 -0.004 2.418", "As -2.418 2.418 -0.004", "As 0.004 -2.418 -2.418", "As 2.418 -0.004 -2.418", "As 2.418 -2.418 -0.004", "B 1.194 -1.194 -3.596", "B 3.596 -1.194 -1.194", "B 1.194 -3.596 -1.194", "B 3.596 1.194 1.194", "B -1.194 -3.596 1.194", "B -1.194 1.194 -3.596", "B 1.194 3.596 1.194", "B -3.596 -1.194 1.194", "B -1.194 -1.194 3.596", "B 1.194 1.194 3.596", "B -1.194 3.596 -1.194", "B -3.596 1.194 -1.194"]}, "lattice_strain": {"method": "r²SCAN in VASP 6.6.1 (our patched build): the doped cell's stress, less the undoped cell's and corrected for the plane waves' cutoff and the forces left on its atoms, over the host's stiffness. This is the strain that would free the cell, to first order, averaged over the dopant's orientations. It includes the free carriers' own effect. The bands below are at the undoped lattice, and the gap's further change is the undoped host's under this strain, in r²SCAN.", "known_error": "Against measured lattices, for 17 dopants in Si, Ge, diamond, GaAs, GaSb and two oxides, the median error in the strain over the dopants' density was 0.25 Å³, or 9%, with every sign right, which passed our check. In those oxides, Nb's in SrTiO₃ was 1% too large, and Sn's in In₂O₃ 37% too small. It has no layered host.", "mean_linear_strain_percent": 0.16, "linear_strain_over_the_dopants'_density_ang3": 2.8, "gap's_further_change_eV": 0.005}, "bands": {"method": "Each method is a self-consistent run in VASP 6.6.1 (our patched build) on the structure above, with a Gaussian smearing of 0.08 eV and no spin–orbit coupling. Our own script unfolds its orbitals by projecting them on the host's Bloch states. A doped cell's band edge is where most of the weight of the host's edge state has gone, so the dopant's own states may lie in the gap beyond it. Where the dopant splits degenerate states, an edge or valley is the mean of those that fold onto one k-point of the cell. Changes are from the same cell with no dopant, and an edge's own shift is against the mean potential at the cores of the host's atoms beyond the dopant's neighbours. A share on an atom is that of the weight within all the atoms' spheres. Carriers count as free where over half of their orbital (or 35%, if that gives a whole number of them) lies on the host's few states nearest the edge, or nearly all on its nearest dozen, and the edge itself holds some. Two filled orbitals that share one such state evenly count as one. The plane waves reach 330 eV, with the PAW files As_GW, B_GW and Te_GW. The undoped host's Fermi surface for that many carriers comes from fine k-meshes of its primitive cell, in the same method, at 0 K, and gives the rigid bands' values. The unfolded band's shift and slope at 2 pairs of k-points then give the values with the dopant, and those with the same carriers in a uniform background in its place. Those points lie away from the array's Bragg planes, on HSE06's surface for the nearest of 0.5, 1, 2 or 3 carriers in the cell. An ordered array also slows an orbital just by mixing in the host's states that it folds nearby, as a random alloy wouldn't. So the slope is divided by that which the same mixture of up to 14 of the nearest would have in the rigid bands. The Fermi level and the edges keep the array's repulsion between those states, except among nearly level ones, whose mean is taken. The optical mass is ne²/ε₀ωp², with ωp unscreened, so a measured plasma edge lies lower by about √ε∞. It has no enhancement by phonons. None of these functionals has the carriers' dynamical screening, which narrows a real doped crystal's gap, and only the hybrid has part of their exchange. The array folds host states near the conduction edge onto each other, and the dopant's self-consistent potential mixes them. The scattering potential is the root-mean-square matrix element between those that first become nearly level, about 0.01 eV from the edge and 0.66 Å⁻¹ apart, times the cell's volume. Where a second band is nearly level at the same wavevector, the mean includes the element with it too, which may be zero by symmetry. In the Born approximation the rate of scattering between them goes as its square. It isn't a mobility, and says nothing of scattering between other states. It's left out where the dopant mixes them strongly with further levels.", "known_error": "The masses missed our check against measured plasma energies: for 10 pairs of host and dopant, HSE06's median error was 32%, and the meta-GGAs' 19 to 34%. In HSE06, Mo in In₂O₃ got no mass, and counts as a miss. P in Ge was within 1%, Sn in In₂O₃ about 10% too light, C in GaAs 45% too heavy, and Nb in SrTiO₃ 65% too light. Two labs' masses for Al in ZnO themselves differ by a factor of 1.8. The rise of the absorption edge, or of the Fermi level over the valence edge, missed our check: for 10 donors in oxides and GaN, HSE06's was always above the measured one, by a median of 0.24 eV, or 82%, and the meta-GGAs' by 0.23 to 0.29 eV. It had the right order in 39 of the 41 pairs of one lab's samples that differ by over 0.05 eV. The gap's narrowing by carriers missed our check: for Si in β-Ga₂O₃ and Zn in GaAs, HSE06 gave only about 12% of that inferred from measurements, and the meta-GGAs about 5%. In our tests on F in ZnO and Al in Si, a cutoff of 620 eV with finer grids moved the meta-GGAs' change of gap, Fermi level and mass by at most 1%. For Al in 54 atoms of Si, a finer k-mesh moved HSE06's by 3%, 1% and under 1%. The array's shape matters. For 147 dopants in two shapes of cell, scaled to one concentration, r²SCAN's change of gap differed by a median of 0.012 eV (28% of it), and for one in ten by over 0.04 eV, or more than its own size. Between two shapes of cell, for 120 donors and acceptors in r²SCAN, the dopant's effect on the Fermi level differed by a median of 0.006 eV (2% of its depth), and for one in ten by over 0.04 eV (9%). Its effect on the mass differed by under 4% of the mass for nine in ten.", "HSE06, a screened hybrid": {"k_mesh": "2×2×2, through Γ", "spin": "It was run without spin.", "outcome": "Each dopant gives 1 free electron to the host's conduction band, or 5.7×10²⁰ cm⁻³.", "undoped_gap_eV": 1.821, "gap_change_eV": -0.045, "conduction_edge": {"shift_eV": -0.072, "weight_kept_percent": 99, "on_the_dopant_percent": 4.4, "split_between": [{"shift_eV": -0.08, "weight_percent": 89}, {"shift_eV": -0.004, "weight_percent": 10}]}, "valence_edge": {"shift_eV": -0.027, "weight_kept_percent": 100, "on_the_dopant_percent": 0.9}, "free_electrons": {"with_the_dopant": {"fermi_level_above_the_conduction_edge_eV": 0.2, "fermi_level_above_the_valence_edge_eV": 1.976, "optical_mass_in_electron_masses": 0.323, "unscreened_plasma_energy_eV": 1.56}, "undoped_in_a_uniform_background": {"gap_change_eV": -0.019, "fermi_level_above_the_conduction_edge_eV": 0.206, "optical_mass_in_electron_masses": 0.321, "unscreened_plasma_energy_eV": 1.57}, "undoped_with_rigid_bands": {"fermi_level_above_the_conduction_edge_eV": 0.205, "optical_mass_in_electron_masses": 0.322, "unscreened_plasma_energy_eV": 1.56, "states_at_the_fermi_level_per_eV_cm3": 4.5e+21}}, "band_at_the_fermi_surface": {"slope_over_the_undoped_band's": 1.0, "at_each_pair_of_k_points": [0.99, 1.0], "with_only_the_seven_nearest_put_down_to_the_array": 0.99, "with_the_array's_own_slowing": 0.99, "weight_kept_percent": 96, "on_the_dopant_percent": 4.6, "mostly_in_its_shell": "d", "on_the_replaced_atom_when_undoped_percent": 0.9}, "scattering_potential_for_electrons_eV_ang3": 40.0}, "r²SCAN, a meta-GGA": {"k_mesh": "6×6×6, through Γ", "spin": "It was run without spin.", "outcome": "Each dopant gives 1 free electron to the host's conduction band, or 5.7×10²⁰ cm⁻³.", "undoped_gap_eV": 1.364, "gap_change_eV": -0.03, "conduction_edge": {"shift_eV": -0.058, "weight_kept_percent": 99, "on_the_dopant_percent": 4.4, "split_between": [{"shift_eV": -0.065, "weight_percent": 88}, {"shift_eV": 0.0, "weight_percent": 11}]}, "valence_edge": {"shift_eV": -0.028, "weight_kept_percent": 100, "on_the_dopant_percent": 0.9}, "free_electrons": {"with_the_dopant": {"fermi_level_above_the_conduction_edge_eV": 0.193, "fermi_level_above_the_valence_edge_eV": 1.527, "optical_mass_in_electron_masses": 0.331, "unscreened_plasma_energy_eV": 1.54}, "undoped_in_a_uniform_background": {"gap_change_eV": -0.005, "fermi_level_above_the_conduction_edge_eV": 0.199, "optical_mass_in_electron_masses": 0.327, "unscreened_plasma_energy_eV": 1.55}, "undoped_with_rigid_bands": {"fermi_level_above_the_conduction_edge_eV": 0.199, "optical_mass_in_electron_masses": 0.327, "unscreened_plasma_energy_eV": 1.55, "states_at_the_fermi_level_per_eV_cm3": 4.6e+21}, "rigid_bands'_change_with_spin_orbit_coupling": {"fermi_level's_depth_eV": -0.001, "optical_mass_percent": 0}}, "band_at_the_fermi_surface": {"slope_over_the_undoped_band's": 0.99, "at_each_pair_of_k_points": [0.99, 0.99], "with_only_the_seven_nearest_put_down_to_the_array": 0.99, "with_the_array's_own_slowing": 0.98, "weight_kept_percent": 96, "on_the_dopant_percent": 4.6, "mostly_in_its_shell": "d", "on_the_replaced_atom_when_undoped_percent": 0.9}, "scattering_potential_for_electrons_eV_ang3": 35.0}, "TASK, a meta-GGA made for band gaps": {"k_mesh": "6×6×6, through Γ", "spin": "It was run without spin.", "outcome": "Each dopant gives 1 free electron to the host's conduction band, or 5.7×10²⁰ cm⁻³.", "undoped_gap_eV": 1.574, "gap_change_eV": -0.036, "conduction_edge": {"shift_eV": -0.064, "weight_kept_percent": 99, "on_the_dopant_percent": 4.4, "split_between": [{"shift_eV": -0.073, "weight_percent": 83}, {"shift_eV": -0.017, "weight_percent": 15}]}, "valence_edge": {"shift_eV": -0.028, "weight_kept_percent": 100, "on_the_dopant_percent": 0.9}, "free_electrons": {"with_the_dopant": {"fermi_level_above_the_conduction_edge_eV": 0.198, "fermi_level_above_the_valence_edge_eV": 1.736, "optical_mass_in_electron_masses": 0.313, "unscreened_plasma_energy_eV": 1.59}, "undoped_in_a_uniform_background": {"gap_change_eV": -0.01, "fermi_level_above_the_conduction_edge_eV": 0.205, "optical_mass_in_electron_masses": 0.31, "unscreened_plasma_energy_eV": 1.59}, "undoped_with_rigid_bands": {"fermi_level_above_the_conduction_edge_eV": 0.205, "optical_mass_in_electron_masses": 0.31, "unscreened_plasma_energy_eV": 1.59, "states_at_the_fermi_level_per_eV_cm3": 4.4e+21}}, "band_at_the_fermi_surface": {"slope_over_the_undoped_band's": 0.99, "at_each_pair_of_k_points": [0.99, 0.99], "with_only_the_seven_nearest_put_down_to_the_array": 0.99, "with_the_array's_own_slowing": 0.99, "weight_kept_percent": 95, "on_the_dopant_percent": 4.7, "mostly_in_its_shell": "d", "on_the_replaced_atom_when_undoped_percent": 0.9}, "scattering_potential_for_electrons_eV_ang3": 35.0}, "LAK, a meta-GGA made for gaps and bonding": {"k_mesh": "6×6×6, through Γ", "spin": "It was run without spin.", "outcome": "Each dopant gives 1 free electron to the host's conduction band, or 5.7×10²⁰ cm⁻³.", "undoped_gap_eV": 1.714, "gap_change_eV": -0.035, "conduction_edge": {"shift_eV": -0.063, "weight_kept_percent": 99, "on_the_dopant_percent": 5.0, "split_between": [{"shift_eV": -0.073, "weight_percent": 81}, {"shift_eV": -0.012, "weight_percent": 18}]}, "valence_edge": {"shift_eV": -0.027, "weight_kept_percent": 100, "on_the_dopant_percent": 0.9}, "free_electrons": {"with_the_dopant": {"fermi_level_above_the_conduction_edge_eV": 0.183, "fermi_level_above_the_valence_edge_eV": 1.863, "optical_mass_in_electron_masses": 0.338, "unscreened_plasma_energy_eV": 1.53}, "undoped_in_a_uniform_background": {"gap_change_eV": -0.004, "fermi_level_above_the_conduction_edge_eV": 0.192, "optical_mass_in_electron_masses": 0.333, "unscreened_plasma_energy_eV": 1.54}, "undoped_with_rigid_bands": {"fermi_level_above_the_conduction_edge_eV": 0.193, "optical_mass_in_electron_masses": 0.333, "unscreened_plasma_energy_eV": 1.54, "states_at_the_fermi_level_per_eV_cm3": 4.7e+21}}, "band_at_the_fermi_surface": {"slope_over_the_undoped_band's": 0.99, "at_each_pair_of_k_points": [0.98, 0.99], "with_only_the_seven_nearest_put_down_to_the_array": 0.98, "with_the_array's_own_slowing": 0.98, "weight_kept_percent": 94, "on_the_dopant_percent": 5.5, "mostly_in_its_shell": "d", "on_the_replaced_atom_when_undoped_percent": 0.9}, "scattering_potential_for_electrons_eV_ang3": 40.0}, "agreement": "The methods agree on the number of free carriers. At the undoped lattice the gap narrows in HSE06, r²SCAN, TASK and LAK. Against the rigid bands', the optical mass changes by no more than 8% in HSE06, r²SCAN, TASK and LAK."}, "run_times": ["PBEsol relaxation of a doped cell in VASP, 6 runs (64 atoms): 193 to 363 s each on 8 vCPUs (AMD EPYC).", "r²SCAN relaxation of a doped cell in VASP, 2 runs (64 to 128 atoms): 207 to 478 s each on 16 vCPUs (AMD EPYC, Intel Xeon).", "r²SCAN relaxation of a doped cell in VASP (64 atoms): 541 s on 32 vCPUs (AMD EPYC).", "r²SCAN bands of the doped cell in VASP (128 atoms): 1,338 s on 32 vCPUs (AMD EPYC).", "r²SCAN stress of the doped cell in VASP (128 atoms): 1,428 s on 32 vCPUs (AMD EPYC).", "r²SCAN stress of the undoped cell in VASP (128 atoms): 1,725 s on 32 vCPUs (AMD EPYC).", "r²SCAN bands of the undoped cell in VASP (128 atoms): 1,141 s on 32 vCPUs (AMD EPYC).", "r²SCAN bands of the undoped cell with carriers in a uniform background in VASP (128 atoms): 1,349 s on 32 vCPUs (Intel Xeon).", "TASK bands of the doped cell in VASP (128 atoms): 1,464 s on 32 vCPUs (AMD EPYC).", "TASK bands of the undoped cell in VASP (128 atoms): 993 s on 32 vCPUs (Intel Xeon).", "TASK bands of the undoped cell with carriers in a uniform background in VASP (128 atoms): 1,060 s on 32 vCPUs (Intel Xeon).", "LAK bands of the doped cell in VASP (128 atoms): 1,078 s on 32 vCPUs (AMD EPYC).", "LAK bands of the undoped cell in VASP (128 atoms): 757 s on 32 vCPUs (AMD EPYC).", "LAK bands of the undoped cell with carriers in a uniform background in VASP (128 atoms): 1,267 s on 32 vCPUs (AMD EPYC).", "HSE06 bands of the doped cell in VASP (128 atoms): 4,597 s on 32 vCPUs (Intel Xeon).", "HSE06 bands of the undoped cell in VASP (128 atoms): 4,752 s on 32 vCPUs (Intel Xeon).", "HSE06 bands of the undoped cell with carriers in a uniform background in VASP (128 atoms): 3,966 s on 32 vCPUs (AMD EPYC)."]}